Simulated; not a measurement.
{"formula": "Cs3Sb2Br9", "space_group": "P-3m1", "property": "relaxed structure and ground state", "method": {"name": "PBEsol", "program": "VASP 6.6.1", "in_general": "The crystal is relaxed with density functional theory in VASP, a plane-wave PAW code, using PBEsol, a GGA functional, with spin. DFT starts from a learned potential's guess (PET-MAD or PET-OMat) where that lies near the starting structure, and from the starting structure too where the guess goes far. A few collinear magnetic orders are tried wherever a moment survives, and the relaxation keeps the starting symmetry unless such an order lowers it. All this is at 0 K, for perfectly ordered crystals, without zero-point energy, spin–orbit coupling, a Hubbard U or long-range dispersion forces. VASP gives the energies, forces and stresses, and our own optimiser moves the atoms and the cell, with the stress corrected for the finite cutoff."}, "structure": {"cell": {"a": 7.845, "c": 9.653}, "sites": [["Cs", "1a", 0, 0, 0], ["Cs", "2d", "1/3", "2/3", 0.3333], ["Sb", "2d", "1/3", "2/3", 0.8117], ["Br", "3e", 0.5, 0, 0], ["Br", "6i", 0.1686, 0.8314, 0.6615]], "relaxed_in": "PBEsol", "starting_structure": "a measured one from the Crystallography Open Database", "before_relaxation": {"space_group": "P-3m1", "cell": {"a": 7.93, "c": 9.716}, "sites": [["Cs", "1a", 0, 0, 0], ["Cs", "2d", "1/3", "2/3", 0.315], ["Sb", "2d", "1/3", "2/3", 0.82], ["Br", "3e", 0.5, 0, 0], ["Br", "6i", 0.163, 0.837, 0.655]]}}, "values": {"volume_Å3_per_atom": 36.75, "density_g_per_cm3": 4.39, "formation_energy_eV_per_atom": -1.192, "band_gap_eV": 1.75, "least_direct_gap_eV": 1.75, "magnetic_order": "none"}, "measured": ["Measured at an unlisted temperature: a = 7.930 Å and c = 9.716 Å (Izvestiya Akademii Nauk SSSR, Neorganicheskie Materialy 29, 410, 1993; COD 1537138). The relaxed volume is 2.8% smaller. In the measured cell, the relaxed fractional coordinates put every atom within 0.18 Å of its measured place."], "notes_on_the_results": {"notes": ["Relaxed Cs₃Sb₂Br₉: space group P-3m1, 14 atoms in the primitive cell, 36.75 Å³ per atom, 4.39 g/cm³", "Neighbours: Cs1 has 12 Br (6 at 3.92 and 6 at 3.99 Å) [CsBr₁₂ cuboctahedron]. Cs2 has 12 Br (3 at 3.88, 6 at 3.92 and 3 at 3.93 Å) [CsBr₁₂ cuboctahedron]. Sb has 6 Br (3 at 2.67 and 3 at 2.90 Å) [SbBr₆ octahedron, angles 85 to 93°]. Br1 has 2 Sb at 2.90 Å (180° apart) and 4 Cs (2 at 3.92 and 2 at 3.93 Å). Br2 has 1 Sb at 2.67 Å and 4 Cs (1 at 3.88, 2 at 3.92 and 1 at 3.99 Å).", "DFT ends in this structure both from the starting structure and from a learned potential's guess.", "Formation energy: −1.192 eV per atom, from bcc Cs (space group Im-3m), rhombohedral Sb (space group R-3m) and solid Br₂ (space group Cmce).", "Magnetism: no moments survive from a start with parallel spins.", "Band gap (PBEsol): 1.75 eV, direct, at Γ."]}, "run_times": {"this_calculation": ["VASP, PBEsol single point, 2 runs (14 atoms, 18 k-points, spin-polarised, light settings): 1.7 to 1.8 min each on 16 vCPUs (AMD EPYC).", "The learned potential PET-OMat, finite-difference Hessian to precondition DFT's relaxation, 3 runs (14 atoms): 8 to 14 s each on 4 vCPUs (AMD EPYC), summing to 35 s.", "VASP, PBEsol relaxation, 3 runs (14 atoms): from 2.4 min (36 k-points, 3 steps) to 3.1 min (18 k-points, 4 steps) on 16 vCPUs (AMD EPYC), summing to 8.0 min.", "VASP, PBEsol single point with band energies (14 atoms, 18 k-points, bands at 71 k-points): 4.5 min on 16 vCPUs (AMD EPYC).", "Together these used 4.3 vCPU-hours."]}}